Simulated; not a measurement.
{"formula": "Tl3Y2PuSe6", "space_group": "C2/m", "property": "orbital make-up of the electronic states", "method": {"name": "r²SCAN+rVV10, with Löwdin's projections of the states", "program": "our DFT code", "known_error": "In our tests on 61 crystals, our DFT code and VASP agreed within 0.05 eV on a centre and 1 point on a share nine times in ten, but another choice of orbitals often changes a share by 10 to 60% of itself, and typically moves a centre by 0.1 eV, or by 0.3 for an early metal's d and 0.7 for a metal's p."}, "notes": ["Our DFT code projects the states on free atoms' orbitals, made orthogonal by Löwdin's method, and our own script averages over energy, so counts and shares are approximate.", "A shell's centre is the mean energy of the middle 80% of its filled states, over all its element's atoms, and its marks are the means around their 10% and 90% points. Its count includes its share of the bonds, so a formally empty shell has one too.", "Energies are from the valence-band top, and states are counted down to −12 eV, or −17 for Tl 6s, Tl 6p, Y 4d, Pu 6d and Se 4p. A shell may have gaps between its marks, so its centre is a mean and needn't be a level. Weight in a distant band can pull a mark far out, and the centre too.", "In reality the 5f states of Pu are much changed by spin–orbit coupling and by correlation, which are left out, so their figures are only a rough guide.", "The shares of the highest filled and the lowest empty state are means over any states that are degenerate with them. Those within 0.3 eV can differ, since a flatter band nearby can outweigh that state.", "The rest of the states lies in shells that aren't named, such as most elements' outer s, or in no orbital, as between the atoms. Most metals' empty p shells aren't projected on, so their neighbours' counts and shares take in part of that weight.", "The d shells of Y and Pu are wide enough to take in part of the neighbours' states, so their weight in the filled states can be too high.", "These states are calculated without spin–orbit coupling, which would split Se 4p and Tl 6p.", "The remaining notes are on the crystal's structure and ground state.", "A partly filled 5f shell has several states in r²SCAN, and a calculation can end in one that is up to 0.1 eV per atom above the lowest, with another gap and another ranking of the magnetic orders.", "r²SCAN puts the filled 5f levels of plutonium too high and the empty ones too low, so the real gap may be much wider than r²SCAN's.", "r²SCAN+rVV10 can choose the wrong magnetic order, or give one to a crystal that really has none."], "caution": "The crystal's structure or ground state is in some doubt; see the notes after the results.", "values": {"filled_shells": {"Tl 6s": {"electrons_per_atom": 1.9, "centre_eV": -4.77, "lower_mark_eV": -6.2, "upper_mark_eV": -1.4}, "Tl 6p": {"electrons_per_atom": 0.9, "centre_eV": null, "lower_mark_eV": null, "upper_mark_eV": -2.0}, "Y 4d": {"electrons_per_atom": 1.7, "centre_eV": null, "lower_mark_eV": null, "upper_mark_eV": -1.5}, "Pu 6d": {"electrons_per_atom": 2.1, "centre_eV": null, "lower_mark_eV": null, "upper_mark_eV": -1.8}, "Pu 5f": {"electrons_per_atom": 5.3, "centre_eV": -0.6, "lower_mark_eV": -1.9, "upper_mark_eV": -0.1}, "Se 4p": {"electrons_per_atom": 4.6, "centre_eV": -2.52, "lower_mark_eV": -4.2, "upper_mark_eV": -1.3}}, "shares_within_0.3_eV_of_the_valence_band_top_percent": {"Pu 5f": 88, "Se 4p": 9, "Y 4d": 1, "Tl 6s": 1, "the rest": 1}, "shares_within_0.3_eV_of_the_conduction_band_bottom_percent": {"Pu 5f": 85, "Se 4p": 8, "Y 4d": 3, "Tl 6p": 2, "the rest": 1}, "shares_of_the_highest_filled_state_percent": {"Pu 5f": 86, "Se 4p": 11, "Tl 6s": 2, "the rest": 1}, "shares_of_the_lowest_empty_state_percent": {"Pu 5f": 88, "Y 4d": 6, "Se 4p": 2, "Tl 6p": 2, "the rest": 1}, "other_spins_edge_below_the_valence_band_top_eV": 0.02, "other_spins_edge_above_the_conduction_band_bottom_eV": 0.82, "top_and_bottom_have_opposite_spins": false}, "structure": {"cell": {"a": 7.257, "b": 12.516, "c": 8.029, "beta": 107.43}, "sites": [["Tl", "2a", 0, 0, 0], ["Tl", "4g", 0, 0.3342, 0], ["Y", "4h", 0, 0.1667, 0.5], ["Pu", "2d", 0, 0.5, 0.5], ["Se", "4i", 0.2298, 0, 0.7063], ["Se", "8j", 0.2385, 0.3309, 0.7075]], "relaxed_in": "r²SCAN+rVV10", "starting_structure": "a calculated one from the Alexandria database"}, "ground_state": {"method": "r²SCAN+rVV10", "program": "our DFT code", "energy_above_hull_meV_per_atom": 0, "magnetic_order": "ferromagnetic", "kind_of_order_is_decided_in_this_method": false}, "notes_on_the_results": {"notes": ["Part of Tl 6p lies far down, among the s bands, which pull its lower mark down to −12.7 eV, and can pull its centre too, which comes out at −4.61 eV, so neither is given as a value.", "Part of Y 4d lies far down, among the s bands, which pull its lower mark down to −11.2 eV, and can pull its centre too, which comes out at −3.37 eV, so neither is given as a value.", "Part of Pu 6d lies far down, among the s bands, which pull its lower mark down to −12.8 eV, and can pull its centre too, which comes out at −4.60 eV, so neither is given as a value.", "The remaining notes are on the crystal's structure and ground state.", "The ground state's moments on plutonium are the spins alone, without the orbital moments that spin–orbit coupling brings. The real moments on plutonium, and their order, may be quite different, or they may vanish.", "The magnetic order is undecided, since the lowest states are too close to rank with confidence."]}, "run_times": {"this_property": ["Our DFT code, r²SCAN+rVV10 single point with density of states (12 atoms, 100 k-points, 648-point k-mesh for the density of states, spin-polarised): 1.7 min on 16 vCPUs (AMD EPYC)."]}}